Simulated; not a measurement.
{"series": "Wet etching of Si(OSiH₃)₃–OSiH₃, with 3 further water molecules", "what_changes": "the etchant", "about": "These values are gathered from the members' own records, and the series may have further members that aren't given here. A pair of members is compared in the methods that have both. The methods disagree on it if two put it in opposite orders, each by more than any stated margin, and it's otherwise too close to tell if one is within that margin. Signs are counted likewise. A percentage is null where the mean size is within the margin. Agreement between methods doesn't show that they're right.", "quantities": [{"quantity": "the free-energy barrier at 25 °C, in kJ/mol, as the largest rise from the separate reactants, their complex or an intermediate", "methods_and_checks": ["Each cluster is a free molecule, whose name gives the bond that breaks after a dash, or as atoms 1 and 2 of its SMILES, and one step's rate isn't a film's etch rate. The functionals' values are def2-TZVPD single points by PySCF 2.15.1, in SMD water unless another continuum is named, on B3LYP-D4's structures, which a learned potential proposed, and with B3LYP-D4's vibrations. Any CCSD(T) is Psi4 1.11's DLPNO, with MP2's correction to the basis limit and ωB97M-V's solvation. The separate reactants are the cluster alone, and the etchant with its waters, each at 1 mol/L but for water, which is pure. Every method's barrier is along the path whose top is the lowest found by ωB97M-V, though it may start from a minimum beside that path, and every method's highest free energy is on that same path, which needn't be the lowest by the other methods. These calculations missed their check against measurements. ωB97M-V's barriers are 13 kJ/mol (17%) off on average for molecules in water, and order 49 of 53 clearly different pairs rightly, but its differences are about as far off as the measured ones are large. Against films' etch rates it's 27 kJ/mol (30%) off for Si, Ge and their compounds, and 44 (54%) too low for metals' oxides. It orders only 24 of 35 clear pairs of films rightly, and wrongly makes nitride faster than silica in dilute HF, and Ge slower than Si in H₂O₂.", {"for": ["OH⁻", "H₃O⁺ (hydrolysis)", "water, helped by H₃PO₄", "water, helped by NH₃", "OH⁻ with N(CH₃)₄⁺"], "about": "Water's own path also runs in such a bath, so a barrier above water's doesn't mean that this etchant slows the step."}, {"for": ["H₃O⁺ (hydrolysis)"], "about": "H₃O⁺ has to stay beside the bond, and one of its own few waters attacks, so its barrier is probably higher than in a bath. "}, {"for": ["two HF", "HF with H₃O⁺", "F⁻ with NH₄⁺", "HF₂⁻ with NH₄⁺", "HF with HCl", "HF with H₃PO₄", "H₃PO₄ with H₃O⁺", "OH⁻ with N(CH₃)₄⁺"], "about": "The etchant's parts start together, and the cost of bringing them together from a dilute bath is left out."}], "members": [{"member": "water", "note": "Associative.", "ωB97M-V": 89.0, "PBE0-D3(BJ)": 87.2, "r²SCAN-D4": 79.2, "LC-ωPBE-D3(BJ)": 86.8, "ωB97M-V in C-PCM": 97.5}, {"member": "OH⁻", "note": "Associative.", "ωB97M-V": 54.2, "PBE0-D3(BJ)": 63.3, "r²SCAN-D4": 52.7, "LC-ωPBE-D3(BJ)": 62.9, "ωB97M-V in C-PCM": 53.9}, {"member": "H₃O⁺ (hydrolysis)", "note": "Associative. Its record lists a doubt.", "PBE0-D3(BJ)": 100.8, "r²SCAN-D4": 98.8, "LC-ωPBE-D3(BJ)": 97.9, "ωB97M-V in C-PCM": 109.3}, {"member": "HF", "note": "Associative.", "ωB97M-V": 65.1, "PBE0-D3(BJ)": 71.8, "r²SCAN-D4": 60.2, "LC-ωPBE-D3(BJ)": 68.8, "ωB97M-V in C-PCM": 77.7}, {"member": "F⁻", "note": "Associative.", "ωB97M-V": 79.2, "PBE0-D3(BJ)": 85.6, "r²SCAN-D4": 74.1, "LC-ωPBE-D3(BJ)": 89.7, "ωB97M-V in C-PCM": 79.2}, {"member": "HF₂⁻", "note": "Associative. Its record lists a doubt.", "ωB97M-V": 63.9, "PBE0-D3(BJ)": 71.3, "r²SCAN-D4": 61.8, "LC-ωPBE-D3(BJ)": 72.2, "ωB97M-V in C-PCM": 68.6}, {"member": "two HF", "note": "Associative. Its zero leaves out the coming together of HF and HF from a dilute bath, whose free energy is +4 kJ/mol by ωB97M-V at 1 mol/L, from three waters round each.", "ωB97M-V": 66.1, "PBE0-D3(BJ)": 75.5, "r²SCAN-D4": 62.0, "LC-ωPBE-D3(BJ)": 71.2, "ωB97M-V in C-PCM": 77.7}, {"member": "H₂F₃⁻", "note": "Associative.", "ωB97M-V": 51.3, "PBE0-D3(BJ)": 61.8, "r²SCAN-D4": 51.7, "LC-ωPBE-D3(BJ)": 62.0, "ωB97M-V in C-PCM": 63.9}, {"member": "HF with H₃O⁺", "note": "Associative. Its zero leaves out the coming together of HF and H₃O⁺ from a dilute bath, whose free energy is +21 kJ/mol by ωB97M-V at 1 mol/L, from three waters round each.", "ωB97M-V": 74.0, "PBE0-D3(BJ)": 82.4, "r²SCAN-D4": 73.2, "LC-ωPBE-D3(BJ)": 78.0, "ωB97M-V in C-PCM": 94.3}, {"member": "F⁻ with NH₄⁺", "note": "Associative. Its zero leaves out the coming together of F⁻ and NH₄⁺ from a dilute bath, whose free energy is −6 kJ/mol by ωB97M-V at 1 mol/L, from three waters round each.", "ωB97M-V": 90.1, "PBE0-D3(BJ)": 92.0, "r²SCAN-D4": 85.4, "LC-ωPBE-D3(BJ)": 96.3, "ωB97M-V in C-PCM": 88.8}, {"member": "HF₂⁻ with NH₄⁺", "note": "Associative. Its zero leaves out the coming together of HF₂⁻ and NH₄⁺ from a dilute bath, whose free energy is +11 kJ/mol by ωB97M-V at 1 mol/L, from three waters round each.", "ωB97M-V": 60.5, "PBE0-D3(BJ)": 62.4, "r²SCAN-D4": 52.5, "LC-ωPBE-D3(BJ)": 58.0, "ωB97M-V in C-PCM": 69.2}, {"member": "HF with HCl", "note": "Associative. Its zero leaves out the coming together of Cl⁻, H₃O⁺ and HF from a dilute bath, whose free energy is +45 kJ/mol by ωB97M-V at 1 mol/L, from three waters round each.", "ωB97M-V": 67.4, "PBE0-D3(BJ)": 77.6, "r²SCAN-D4": 67.7, "LC-ωPBE-D3(BJ)": 73.0, "ωB97M-V in C-PCM": 83.1}, {"member": "HF with H₃PO₄", "note": "Associative. Its zero leaves out the coming together of HF and H₃PO₄ from a dilute bath, whose free energy is +3 kJ/mol by ωB97M-V at 1 mol/L, from three waters round each.", "ωB97M-V": 70.3, "PBE0-D3(BJ)": 75.6, "r²SCAN-D4": 64.5, "LC-ωPBE-D3(BJ)": 70.6, "ωB97M-V in C-PCM": 83.2}, {"member": "H₃PO₄", "note": "Associative.", "ωB97M-V": 76.4, "PBE0-D3(BJ)": 77.6, "r²SCAN-D4": 76.7, "LC-ωPBE-D3(BJ)": 75.1, "ωB97M-V in C-PCM": 76.2}, {"member": "H₂PO₄⁻", "note": "Associative.", "ωB97M-V": 59.7, "PBE0-D3(BJ)": 61.1, "r²SCAN-D4": 58.3, "LC-ωPBE-D3(BJ)": 52.2, "ωB97M-V in C-PCM": 63.0}, {"member": "H₃PO₄ with H₃O⁺", "note": "Associative. Its zero leaves out the coming together of H₃PO₄ and H₃O⁺ from a dilute bath, whose free energy is +10 kJ/mol by ωB97M-V at 1 mol/L, from three waters round each.", "ωB97M-V": 86.8, "PBE0-D3(BJ)": 87.0, "r²SCAN-D4": 91.3, "LC-ωPBE-D3(BJ)": 84.3, "ωB97M-V in C-PCM": 102.9}, {"member": "water, helped by H₃PO₄", "note": "Direct.", "ωB97M-V": 99.3, "PBE0-D3(BJ)": 90.5, "r²SCAN-D4": 83.0, "LC-ωPBE-D3(BJ)": 87.7, "ωB97M-V in C-PCM": 106.5}, {"member": "water, helped by NH₃", "note": "Associative.", "ωB97M-V": 69.4, "PBE0-D3(BJ)": 71.7, "r²SCAN-D4": 67.5, "LC-ωPBE-D3(BJ)": 67.8, "ωB97M-V in C-PCM": 76.3}, {"member": "OH⁻ with N(CH₃)₄⁺", "note": "Associative. Its zero leaves out the coming together of C₄H₁₂N⁺ and OH⁻ from a dilute bath, whose free energy is +6 kJ/mol by ωB97M-V at 1 mol/L, from three waters round each.", "ωB97M-V": 49.3, "PBE0-D3(BJ)": 56.1, "r²SCAN-D4": 51.2, "LC-ωPBE-D3(BJ)": 53.2, "ωB97M-V in C-PCM": 48.3}, {"member": "HO₂⁻, keeping its O–O bond", "note": "Associative.", "ωB97M-V": 69.9, "PBE0-D3(BJ)": 72.8, "r²SCAN-D4": 64.2, "LC-ωPBE-D3(BJ)": 77.7, "ωB97M-V in C-PCM": 64.8}]}, {"quantity": "the path's highest free energy above the separate reactants at 25 °C, in kJ/mol", "methods_and_checks": ["Each cluster is a free molecule, whose name gives the bond that breaks after a dash, or as atoms 1 and 2 of its SMILES, and one step's rate isn't a film's etch rate. The functionals' values are def2-TZVPD single points by PySCF 2.15.1, in SMD water unless another continuum is named, on B3LYP-D4's structures, which a learned potential proposed, and with B3LYP-D4's vibrations. Any CCSD(T) is Psi4 1.11's DLPNO, with MP2's correction to the basis limit and ωB97M-V's solvation. The separate reactants are the cluster alone, and the etchant with its waters, each at 1 mol/L but for water, which is pure. Every method's barrier is along the path whose top is the lowest found by ωB97M-V, though it may start from a minimum beside that path, and every method's highest free energy is on that same path, which needn't be the lowest by the other methods. These calculations missed their check against measurements. ωB97M-V's barriers are 13 kJ/mol (17%) off on average for molecules in water, and order 49 of 53 clearly different pairs rightly, but its differences are about as far off as the measured ones are large. Against films' etch rates it's 27 kJ/mol (30%) off for Si, Ge and their compounds, and 44 (54%) too low for metals' oxides. It orders only 24 of 35 clear pairs of films rightly, and wrongly makes nitride faster than silica in dilute HF, and Ge slower than Si in H₂O₂.", {"for": ["OH⁻", "H₃O⁺ (hydrolysis)", "water, helped by H₃PO₄", "water, helped by NH₃", "OH⁻ with N(CH₃)₄⁺"], "about": "Water's own path also runs in such a bath, so a barrier above water's doesn't mean that this etchant slows the step."}, {"for": ["H₃O⁺ (hydrolysis)"], "about": "H₃O⁺ has to stay beside the bond, and one of its own few waters attacks, so its barrier is probably higher than in a bath. "}, {"for": ["two HF", "HF with H₃O⁺", "F⁻ with NH₄⁺", "HF₂⁻ with NH₄⁺", "HF with HCl", "HF with H₃PO₄", "H₃PO₄ with H₃O⁺", "OH⁻ with N(CH₃)₄⁺"], "about": "The etchant's parts start together, and the cost of bringing them together from a dilute bath is left out."}], "members": [{"member": "water", "ωB97M-V": 89.0, "PBE0-D3(BJ)": 87.2, "r²SCAN-D4": 79.2, "LC-ωPBE-D3(BJ)": 86.8, "ωB97M-V in C-PCM": 97.5}, {"member": "OH⁻", "ωB97M-V": 54.2, "PBE0-D3(BJ)": 63.3, "r²SCAN-D4": 52.7, "LC-ωPBE-D3(BJ)": 62.9, "ωB97M-V in C-PCM": 53.9}, {"member": "H₃O⁺ (hydrolysis)", "PBE0-D3(BJ)": 100.8, "r²SCAN-D4": 98.8, "LC-ωPBE-D3(BJ)": 97.9, "ωB97M-V in C-PCM": 109.3}, {"member": "HF", "ωB97M-V": 65.1, "PBE0-D3(BJ)": 71.8, "r²SCAN-D4": 60.2, "LC-ωPBE-D3(BJ)": 68.8, "ωB97M-V in C-PCM": 77.7}, {"member": "F⁻", "ωB97M-V": 79.2, "PBE0-D3(BJ)": 85.6, "r²SCAN-D4": 74.1, "LC-ωPBE-D3(BJ)": 89.7, "ωB97M-V in C-PCM": 79.2}, {"member": "HF₂⁻", "ωB97M-V": 63.9, "PBE0-D3(BJ)": 71.3, "r²SCAN-D4": 61.8, "LC-ωPBE-D3(BJ)": 72.2, "ωB97M-V in C-PCM": 68.6}, {"member": "two HF", "ωB97M-V": 66.1, "PBE0-D3(BJ)": 75.5, "r²SCAN-D4": 62.0, "LC-ωPBE-D3(BJ)": 71.2, "ωB97M-V in C-PCM": 77.7}, {"member": "H₂F₃⁻", "ωB97M-V": 51.3, "PBE0-D3(BJ)": 61.8, "r²SCAN-D4": 51.7, "LC-ωPBE-D3(BJ)": 62.0, "ωB97M-V in C-PCM": 63.9}, {"member": "HF with H₃O⁺", "ωB97M-V": 74.0, "PBE0-D3(BJ)": 82.4, "r²SCAN-D4": 73.2, "LC-ωPBE-D3(BJ)": 78.0, "ωB97M-V in C-PCM": 94.3}, {"member": "F⁻ with NH₄⁺", "ωB97M-V": 90.1, "PBE0-D3(BJ)": 92.0, "r²SCAN-D4": 85.4, "LC-ωPBE-D3(BJ)": 96.3, "ωB97M-V in C-PCM": 88.8}, {"member": "HF₂⁻ with NH₄⁺", "ωB97M-V": 60.5, "PBE0-D3(BJ)": 62.4, "r²SCAN-D4": 52.5, "LC-ωPBE-D3(BJ)": 58.0, "ωB97M-V in C-PCM": 69.2}, {"member": "HF with HCl", "ωB97M-V": 67.4, "PBE0-D3(BJ)": 77.6, "r²SCAN-D4": 67.7, "LC-ωPBE-D3(BJ)": 73.0, "ωB97M-V in C-PCM": 83.1}, {"member": "HF with H₃PO₄", "ωB97M-V": 70.3, "PBE0-D3(BJ)": 75.6, "r²SCAN-D4": 64.5, "LC-ωPBE-D3(BJ)": 70.6, "ωB97M-V in C-PCM": 83.2}, {"member": "H₃PO₄", "ωB97M-V": 76.4, "PBE0-D3(BJ)": 77.6, "r²SCAN-D4": 76.7, "LC-ωPBE-D3(BJ)": 75.1, "ωB97M-V in C-PCM": 76.2}, {"member": "H₂PO₄⁻", "ωB97M-V": 59.7, "PBE0-D3(BJ)": 61.1, "r²SCAN-D4": 58.3, "LC-ωPBE-D3(BJ)": 52.2, "ωB97M-V in C-PCM": 63.0}, {"member": "H₃PO₄ with H₃O⁺", "ωB97M-V": 86.8, "PBE0-D3(BJ)": 87.0, "r²SCAN-D4": 91.3, "LC-ωPBE-D3(BJ)": 84.3, "ωB97M-V in C-PCM": 102.9}, {"member": "water, helped by H₃PO₄", "ωB97M-V": 99.3, "PBE0-D3(BJ)": 90.5, "r²SCAN-D4": 83.0, "LC-ωPBE-D3(BJ)": 87.7, "ωB97M-V in C-PCM": 106.5}, {"member": "water, helped by NH₃", "ωB97M-V": 69.4, "PBE0-D3(BJ)": 71.7, "r²SCAN-D4": 67.5, "LC-ωPBE-D3(BJ)": 67.8, "ωB97M-V in C-PCM": 76.3}, {"member": "OH⁻ with N(CH₃)₄⁺", "ωB97M-V": 49.3, "PBE0-D3(BJ)": 56.1, "r²SCAN-D4": 51.2, "LC-ωPBE-D3(BJ)": 53.2, "ωB97M-V in C-PCM": 48.3}, {"member": "HO₂⁻, keeping its O–O bond", "ωB97M-V": 69.9, "PBE0-D3(BJ)": 72.8, "r²SCAN-D4": 64.2, "LC-ωPBE-D3(BJ)": 77.7, "ωB97M-V in C-PCM": 64.8}]}, {"quantity": "the free energy of the whole reaction with the neutral reagent, between separate molecules with no explicit water at 25 °C, in kJ/mol", "methods_and_checks": ["Each cluster is a free molecule, whose name gives the bond that breaks after a dash, or as atoms 1 and 2 of its SMILES, and one step's rate isn't a film's etch rate. The functionals' values are def2-TZVPD single points by PySCF 2.15.1, in SMD water unless another continuum is named, on B3LYP-D4's structures, which a learned potential proposed, and with B3LYP-D4's vibrations. Any CCSD(T) is Psi4 1.11's DLPNO, with MP2's correction to the basis limit and ωB97M-V's solvation. The separate reactants are the cluster alone, and the etchant with its waters, each at 1 mol/L but for water, which is pure.", "Against eight measured equilibria, ωB97M-V's net reactions are 28 kJ/mol (109%) too favourable for the four in which HF replaces a borate's OH, and 6 (47%) off on average for the rest.", {"for": ["HF"], "about": "Against the NBS tables (Wagman et al., J. Phys. Chem. Ref. Data 11, Suppl. 2, 1982), ωB97M-V in SMD hydrates a lone HF 14 kJ/mol (43%) too weakly, and a water 4 kJ/mol (16%) too strongly, which by itself makes the side with HF too high."}], "members": [{"member": "water", "ωB97M-V": 7.6, "PBE0-D3(BJ)": 8.5, "r²SCAN-D4": 7.2, "LC-ωPBE-D3(BJ)": 10.4, "CCSD(T)": 9.8, "ωB97M-V in C-PCM": 8.5}, {"member": "HF", "ωB97M-V": -24.6, "PBE0-D3(BJ)": -21.9, "r²SCAN-D4": -27.3, "LC-ωPBE-D3(BJ)": -19.9, "CCSD(T)": -23.9, "ωB97M-V in C-PCM": -21.8}, {"member": "H₃PO₄", "ωB97M-V": 14.3, "PBE0-D3(BJ)": 15.1, "r²SCAN-D4": 16.3, "LC-ωPBE-D3(BJ)": 13.0, "CCSD(T)": 16.2, "ωB97M-V in C-PCM": 19.3}], "agreement": {"margin": 4.0, "all methods": {"on_each_member's_sign": {"agree": 3, "disagree": 0}, "on_each_pair's_order": {"agree": 2, "disagree": 0, "too_close_to_tell": 1}}, "PBE0-D3(BJ) against ωB97M-V": {"on_each_member's_sign": {"agree": 3, "disagree": 0}, "on_each_pair's_order": {"agree": 3, "disagree": 0}, "mean_difference": 1.47, "mean_absolute_difference_as_percent_of_the_mean_size": 9.5, "mean_absolute_difference_in_changes_between_members_as_percent_of_their_mean_size": 4.9}, "r²SCAN-D4 against ωB97M-V": {"on_each_member's_sign": {"agree": 3, "disagree": 0}, "on_each_pair's_order": {"agree": 3, "disagree": 0}, "mean_difference": -0.367, "mean_absolute_difference_as_percent_of_the_mean_size": 11.0, "mean_absolute_difference_in_changes_between_members_as_percent_of_their_mean_size": 12.1}, "LC-ωPBE-D3(BJ) against ωB97M-V": {"on_each_member's_sign": {"agree": 3, "disagree": 0}, "on_each_pair's_order": {"agree": 2, "disagree": 0, "too_close_to_tell": 1}, "mean_difference": 2.07, "mean_absolute_difference_as_percent_of_the_mean_size": 18.9, "mean_absolute_difference_in_changes_between_members_as_percent_of_their_mean_size": 15.4}, "CCSD(T) against ωB97M-V": {"on_each_member's_sign": {"agree": 3, "disagree": 0}, "on_each_pair's_order": {"agree": 3, "disagree": 0}, "mean_difference": 1.6, "mean_absolute_difference_as_percent_of_the_mean_size": 10.3, "mean_absolute_difference_in_changes_between_members_as_percent_of_their_mean_size": 3.9}, "ωB97M-V in C-PCM against ωB97M-V": {"on_each_member's_sign": {"agree": 3, "disagree": 0}, "on_each_pair's_order": {"agree": 3, "disagree": 0}, "mean_difference": 2.9, "mean_absolute_difference_as_percent_of_the_mean_size": 18.7, "mean_absolute_difference_in_changes_between_members_as_percent_of_their_mean_size": 10.5}}}]}